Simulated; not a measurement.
{"formula": "Zn3Po2Se", "space_group": "Cc", "property": "electric field gradients and quadrupole couplings", "method": {"name": "r²SCAN+rVV10", "program": "dft", "known_error": "In our tests on 74 crystals, 83 quadrupole couplings of various elements lay typically 10% from the measured ones, and within 25% four times in five, though small ones can be far off."}, "notes": ["The gradients are for atoms at rest. Vzz is the tensor's principal value of largest size. A coupling is the size of eQVzz/h, for the isotope's tabulated quadrupole moment Q (Stone, IAEA, INDC(NDS)-0833, 2021). A site's number counts its element's sites in the structure's order.", "Spin–orbit coupling is left out, which can move the gradients at and beside Po. In our tests it moved some heavy elements' by next to nothing, and Bi's in Bi₂Se₃ by over half.", "We haven't compared a gradient at Po1 and Po2 with measurement, so the known error doesn't cover it.", "The remaining notes are on the crystal's structure and ground state.", "Nearly all the compounds of Po from which the hull is built are copies of like elements' compounds, so a missing competing phase is likelier than usual.", "Without spin–orbit coupling, the gap in r²SCAN+rVV10 of a compound of Pb, Bi or Po can be far wider than the real one, as it is in PbTe and Bi₂Te₃.", "With spin–orbit coupling a gap in r²SCAN+rVV10 is usually too narrow, so it needn't be nearer the real one than the gap without."], "values": {"sites": {"Zn1": {"Vzz_1e21_V_per_m2": -1.27, "asymmetry": 0.74, "Vzz_axis": "at 25° to its shortest bond (to Se)", "isotope": "67Zn", "quadrupole_coupling_size_MHz": 3.76, "highest_NQR_line_MHz": 1.04}, "Zn2": {"Vzz_1e21_V_per_m2": -1.24, "asymmetry": 0.36, "Vzz_axis": "towards a neighbouring Se", "isotope": "67Zn", "quadrupole_coupling_size_MHz": 3.64, "highest_NQR_line_MHz": 1.07}, "Zn3": {"Vzz_1e21_V_per_m2": -1.19, "asymmetry": 0.61, "Vzz_axis": "towards a neighbouring Se", "isotope": "67Zn", "quadrupole_coupling_size_MHz": 3.52, "highest_NQR_line_MHz": 0.993}, "Po1": {"Vzz_1e21_V_per_m2": -10.7, "asymmetry": 0.43}, "Po2": {"Vzz_1e21_V_per_m2": -7.15, "asymmetry": 0.39}, "Se": {"Vzz_1e21_V_per_m2": 2.34, "asymmetry": 0.24}}}, "structure": {"cell": {"a": 7.427, "b": 12.878, "c": 7.416, "beta": 109.31}, "sites": [["Zn", "4a", 0, 0.0719, 0], ["Zn", "4a", 0.0077, 0.2339, 0.5279], ["Zn", "4a", 0.0404, 0.4176, 0.0291], ["Po", "4a", 0.3893, 0.0861, 0.1429], ["Po", "4a", 0.3914, 0.2535, 0.643], ["Se", "4a", 0.3911, 0.4222, 0.1447]], "relaxed_in": "r²SCAN+rVV10", "starting_structure": "a guess, made by putting other elements into another crystal's structure, with its cell estimated from like compounds, by learned potentials and a fit to DFT's volumes"}, "ground_state": {"method": "r²SCAN+rVV10", "program": "dft", "energy_above_hull_meV_per_atom": 23, "magnetic_order": "none"}, "run_times": {"this_property": ["r²SCAN+rVV10 single point with electric field gradients (12 atoms, 5×5×5 k-mesh): 37 s on 16 vCPUs (Intel Xeon)."]}}